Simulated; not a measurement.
{"formula": "K2La(NO3)5·2H2O", "space_group": "Fdd2", "property": "orbital make-up of the electronic states", "method": {"name": "r²SCAN, with Löwdin's projections of the states", "program": "our DFT code", "known_error": "In our tests on 61 crystals, our DFT code and VASP agreed within 0.05 eV on a centre and 1 point on a share nine times in ten, but another choice of orbitals often changes a share by 10 to 60% of itself, and typically moves a centre by 0.1 eV, or by 0.3 for an early metal's d and 0.7 for a metal's p."}, "notes": ["Our DFT code projects the states on free atoms' orbitals, made orthogonal by Löwdin's method, and our own script averages over energy, so counts and shares are approximate.", "A shell's centre is the mean energy of the middle 80% of its filled states, over all its element's atoms, and its marks are the means around their 10% and 90% points. Its count includes its share of the bonds, so a formally empty shell has one too.", "What a shell has below the lowest energy that is counted, as in the 2s bands of N, O and F, is left out, so its count can be short.", "Energies are from the valence-band top, and states are counted down to −12 eV, or −17 for K 3p. A shell may have gaps between its marks, so its centre is a mean and needn't be a level. Weight in a distant band can pull a mark far out, and the centre too.", "The shares of the highest filled and the lowest empty state are means over any states that are degenerate with them. Those within 0.3 eV can differ, since a flatter band nearby can outweigh that state.", "The rest of the states lies in shells that aren't named, such as most elements' outer s, or in no orbital, as between the atoms. Most metals' empty p shells aren't projected on, so their neighbours' counts and shares take in part of that weight.", "The d shell of La is wide enough to take in part of the neighbours' states, so its weight in the filled states can be too high.", "The f shell of La is empty in the free atom, so its count is mixed in from other states, and its weight in the filled states depends much on the projection.", "r²SCAN puts the empty f levels of La too low, so their share of the lowest empty states can be too high.", "The remaining notes are on the crystal's structure and ground state.", "The gap in r²SCAN is typically 20 to 30% too narrow, by our tests."], "values": {"filled_shells": {"K 3p": {"electrons_per_atom": 6.0, "centre_eV": -10.96, "lower_mark_eV": -11.1, "upper_mark_eV": -10.6}, "La 5d": {"electrons_per_atom": 1.1, "centre_eV": -3.53, "lower_mark_eV": -8.4, "upper_mark_eV": -0.4}, "La 4f": {"electrons_per_atom": 0.2, "centre_eV": -1.7, "lower_mark_eV": -6.8, "upper_mark_eV": -0.1}, "N 2p": {"electrons_per_atom": 1.8, "centre_eV": -7.49, "lower_mark_eV": -8.0, "upper_mark_eV": -6.9}, "H 1s": {"electrons_per_atom": 0.4, "centre_eV": -6.43, "lower_mark_eV": -8.4, "upper_mark_eV": -3.7}, "O 2p": {"electrons_per_atom": 4.5, "centre_eV": -2.94, "lower_mark_eV": -7.8, "upper_mark_eV": -0.5}}, "shares_within_0.3_eV_of_the_valence_band_top_percent": {"O 2p": 97, "La 5d": 1, "La 4f": 1, "the rest": 1}, "shares_within_0.3_eV_of_the_conduction_band_bottom_percent": {"O 2p": 54, "N 2p": 38, "La 4f": 2, "La 5d": 2, "the rest": 4}, "shares_of_the_highest_filled_state_percent": {"O 2p": 97, "La 5d": 1, "La 4f": 1, "the rest": 1}, "shares_of_the_lowest_empty_state_percent": {"O 2p": 51, "N 2p": 37, "La 5d": 3, "La 4f": 3, "the rest": 6}}, "structure": {"cell": {"a": 11.292, "b": 21.328, "c": 12.326}, "sites": [["K", "16b", 0.057, 0.1022, 0], ["La", "8a", 0, 0, 0.5161], ["N", "8a", 0, 0, 0.7704], ["N", "16b", 0.0131, 0.2403, 0.3268], ["N", "16b", 0.0582, 0.0748, 0.3065], ["H", "16b", 0.0335, 0.3527, 0.9742], ["H", "16b", 0.067, 0.1418, 0.556], ["O", "8a", 0, 0, 0.8704], ["O", "16b", 0.0101, 0.3761, 0.0386], ["O", "16b", 0.0264, 0.2111, 0.7801], ["O", "16b", 0.0417, 0.4546, 0.2173], ["O", "16b", 0.0468, 0.4386, 0.8353], ["O", "16b", 0.0634, 0.2996, 0.858], ["O", "16b", 0.078, 0.1026, 0.221], ["O", "16b", 0.1093, 0.3089, 0.6191], ["O", "16b", 0.119, 0.2321, 0.3412]], "relaxed_in": "r²SCAN", "starting_structure": "a calculated one from the Materials Project"}, "ground_state": {"method": "r²SCAN", "program": "our DFT code", "energy_above_hull_meV_per_atom": 0, "magnetic_order": "none"}, "notes_on_the_results": {"notes": ["The highest energy at which K 3p holds most of the states is −10.87 eV, and the next band begins 0.95 eV above that."]}, "run_times": {"this_property": ["Our DFT code, r²SCAN single point with density of states (58 atoms, 4×4×4 k-mesh, 7×7×7 k-mesh for the density of states): 3.9 min on 16 vCPUs (AMD EPYC)."]}}